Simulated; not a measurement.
{"title": "Al in place of Si, by its depth in Cl-covered Si(110)", "sort": "surface segregation", "process": "epitaxy on Si from the vapour, or its doping, pretreatment or contamination", "equation": "Al (deep) + Si (shallow) → Al (shallow) + Si (deep)", "surface": "Cl-covered Si(110): unreconstructed. Each dangling bond bears Cl. That layer is crowded, so taking an atom from it also relieves strain.", "series": [{"series": "surface segregation, as the dopant changes (crystal: Si; face: (110); cover: Cl)", "what_changes": "the dopant", "here": "Al"}, {"series": "surface segregation, as the face changes (dopant: Al; crystal: Si; cover: Cl)", "what_changes": "the face", "here": "(110)"}, {"series": "surface segregation, as the cover changes (dopant: Al; crystal: Si; face: (110))", "what_changes": "the cover", "here": "Cl"}, {"series": "surface segregation, as the crystal changes (dopant: Al; face: (110); cover: Cl)", "what_changes": "the crystal", "here": "Si"}], "method": {"slab": "The slab has 9 atomic layers, and was built at the bulk's r²SCAN+rVV10 lattice constants. Its lowest layer is held, as is the underside's ending of H. The top's reconstruction and cover were chosen, and weren't tested against others. The dopant was relaxed from the lattice's sites. No other form, such as an interstitial, was searched for. For this record DFT relaxed all but the 24 held atoms of the slab's 132 (AlSi₁₀₇H₁₂Cl₁₂), in a periodic cell of 11.53 by 10.87 Å at 90° (1.25 nm²) that is 30 Å high.", "dft": "Plane-wave PAW DFT in our DFT code, with a cutoff of 510 eV (around which the plane waves fade out), a 2×2 mesh of k-points shifted from Γ by 0.5 and 0.5 of a step, Gaussian smearing of 0.02 eV and a dipole correction. Each gas is one molecule in a box, at the same cutoff. Structures were converged on r²SCAN+rVV10's own forces, to 0.03 eV/Å unless a doubt says otherwise, by our optimiser, in which a learned potential only chooses the next point. Each energy is then a single point with a search for lower electronic states, magnetic ones included. The values in HSE06-D3(BJ), rev-vdW-DF2, RPBE and ωB97M-V are such single points on r²SCAN+rVV10's structures, and not those methods' own minima or saddles. RPBE has no dispersion term, so can put a state that dispersion binds, as it does a large adsorbed molecule, far too high.", "search": "Each slab was relaxed by DFT from the built lattice, with no search for rebuilt forms, so a lower form may exist."}, "known_errors": ["This sort of step missed our check against measurements. Against 6 measured segregation enthalpies on Si(001) and Ge(001), r²SCAN+rVV10 was off by 0.29 eV on average (53% of their mean size), and too low in 4. On the same structures the error was 0.30 eV (53%) in HSE06-D3(BJ), 0.26 eV (47%) in rev-vdW-DF2, 0.28 eV (51%) in RPBE. Of 9 differences over 0.3 eV between those cases, r²SCAN+rVV10 had the right sign in 8, and was off by 0.39 eV (72%) on average. The references are all one laboratory's, from growth that may not have reached equilibrium, and no compound was checked.", "On our structures, mostly of non-metals, VASP's single points repeated 133 of r²SCAN+rVV10's barriers to 0.008 eV on average (1% of their mean size), and 159 reaction energies to 0.012 eV (1%). A finer k-mesh moved such values by under 0.01 eV on average (under 1%), and by 0.17 eV at most.", "Segregation energies can depend more on the k-mesh than that average, where the dopant gives a carrier. A dopant can also give its carrier to the surface's own states, and its energy then needn't have levelled off by the deep reference's layer.", "Energies are electronic ones, extrapolated to no smearing, with no zero-point, thermal or entropy terms and no spin–orbit coupling. They hold for this slab and coverage, and the slab's size wasn't varied for this case."], "values": [{"quantity": "segregation energy to the top atomic layer", "definition": "The neutral slab's energy with the Al atom there, less that with it in the sixth atomic layer, so it's negative where the shallower site is favoured. There is one Al atom to 125 Å² of the face, so neither state is the dilute bulk's. In a covered site the Al atom starts bonded to that site's Cl.", "eV": {"r²SCAN+rVV10": -0.56, "HSE06-D3(BJ)": -0.54, "rev-vdW-DF2": -0.55, "RPBE": -0.49}, "agreement": "The slab's 3 methods with dispersion agree on the sign, and span 0.02 eV, or 4% of r²SCAN+rVV10's value. RPBE, without dispersion, has the same sign as r²SCAN+rVV10."}, {"quantity": "segregation energy to the second atomic layer", "definition": "As for the value before, at this site.", "eV": {"r²SCAN+rVV10": 0.01, "HSE06-D3(BJ)": 0.09, "rev-vdW-DF2": -0.02, "RPBE": 0.04}, "agreement": "The slab's 3 methods with dispersion lie on both sides of zero, and span 0.11 eV."}, {"quantity": "segregation energy to the third atomic layer", "definition": "As for the value before, at this site.", "eV": {"r²SCAN+rVV10": -0.07, "HSE06-D3(BJ)": 0.0, "rev-vdW-DF2": -0.08, "RPBE": -0.02}, "agreement": "The slab's 3 methods with dispersion span 0.08 eV."}, {"quantity": "segregation energy to the fourth atomic layer", "definition": "As for the value before, at this site.", "eV": {"r²SCAN+rVV10": -0.06, "HSE06-D3(BJ)": -0.01, "rev-vdW-DF2": -0.07, "RPBE": -0.02}, "agreement": "The slab's 3 methods with dispersion agree on the sign, and span 0.06 eV."}, {"quantity": "segregation energy to the top atomic layer, with that site's Cl gone to the gas as ½ Cl₂", "definition": "The energy of the slab with a bare Al atom in its top layer and of half a Cl₂ molecule, less that of the wholly covered slab with the Al atom in the sixth atomic layer.", "eV": {"r²SCAN+rVV10": 1.2, "HSE06-D3(BJ)": 0.97, "rev-vdW-DF2": 1.03, "RPBE": 0.56}, "agreement": "The slab's 3 methods with dispersion agree on the sign, and span 0.23 eV, or 19% of r²SCAN+rVV10's value. RPBE, without dispersion, has the same sign as r²SCAN+rVV10."}], "notes": ["HSE06-D3(BJ)'s values are less sure, since the program warned of the state “Al in the top atomic layer”, the state “Al in the second atomic layer”, the state “Al in the third atomic layer” and the state “Al in the fourth atomic layer” (gap may close).", "In HSE06-D3(BJ) the total moment of the state “Al in the sixth atomic layer” doesn't fit the number of electrons, since levels are partly filled over the k-points. A state with a gap may lie lower in that method."], "states": {"about": "All of these are r²SCAN+rVV10's, unless a key names another method. An atom's number is its place in the cell, and a bonded neighbour is any atom within about 1.3 times the sum of the covalent radii, which at a saddle can be a mere contact. Bader's charges are left out where their basins were doubtful, and on a slab with covalent bonds between like atoms, where their signs can mislead. Löwdin's are on another scale, and are too positive by the electrons that their orbitals miss, as their mean shows. Atoms' moments are Hirshfeld's. A slab's gap and edges are those of the whole thin slab at its k-points, surface states and underside included, so they aren't the material's own. Those points omit Γ, so they can overstate even the slab's gap, and serve only to compare states. Where a molecule has no bound empty level, its LUMO is a state of its box. The dipole is the whole cell's, and is positive where its positive end is on top.", "each": [{"state": "Al in the top atomic layer", "formula": "AlSi₁₀₇H₁₂Cl₁₂", "forms_relaxed_by_dft": 1, "bonded_neighbours_Å": {"Al5": "Cl131 2.12, Si17 2.48, Si2 2.48, Si3 2.49"}, "loewdin_charges_e": {"Al5": 0.36, "mean of all atoms": 0.04}, "moments_muB": {"cell": 1.0, "Si3": 0.15, "Si2": 0.14, "Al5": 0.12}, "gap_eV": {"r²SCAN+rVV10": 0.25, "HSE06-D3(BJ)": 0.51}, "band_edges_from_the_vacuum_eV": {"r²SCAN+rVV10": {"highest_filled": -6.27, "lowest_empty": -6.02}, "HSE06-D3(BJ)": {"highest_filled": -6.58, "lowest_empty": -6.06}}, "dipole_e_Å": -0.91, "positions_Å": "Si2 3.88 1.33 22.51; Si3 7.66 1.33 22.50; Al5 5.76 2.90 22.90; Si17 5.77 4.08 20.73; Cl131 5.77 3.04 25.02"}, {"state": "Al in the second atomic layer", "formula": "AlSi₁₀₇H₁₂Cl₁₂", "forms_relaxed_by_dft": 1, "bonded_neighbours_Å": {"Al17": "Si21 2.42, Si20 2.42, Si5 2.43, Si29 2.45"}, "loewdin_charges_e": {"Al17": 0.02, "mean of all atoms": 0.04}, "moments_muB": {"cell": 0.98}, "gap_eV": {"r²SCAN+rVV10": 0.07, "HSE06-D3(BJ)": 0.15}, "band_edges_from_the_vacuum_eV": {"HSE06-D3(BJ)": {"highest_filled": -6.58, "lowest_empty": -6.42}}, "dipole_e_Å": -0.97, "positions_Å": "Si5 5.77 2.64 22.77; Al17 5.77 4.07 20.81; Si20 3.79 5.45 20.57; Si21 7.74 5.45 20.57; Si29 5.76 2.70 18.77"}, {"state": "Al in the third atomic layer", "formula": "AlSi₁₀₇H₁₂Cl₁₂", "forms_relaxed_by_dft": 1, "bonded_neighbours_Å": {"Al29": "Si26 2.42, Si27 2.43, Si17 2.43, Si41 2.44"}, "loewdin_charges_e": {"Al29": 0.06, "mean of all atoms": 0.04}, "moments_muB": {"cell": 0.93}, "gap_eV": {"r²SCAN+rVV10": 0.05, "HSE06-D3(BJ)": 0.12}, "band_edges_from_the_vacuum_eV": {"HSE06-D3(BJ)": {"highest_filled": -6.55, "lowest_empty": -6.42}}, "dipole_e_Å": -0.95, "positions_Å": "Si17 5.77 4.12 20.83; Si26 3.80 1.32 18.71; Si27 7.73 1.32 18.71; Al29 5.77 2.74 18.83; Si41 5.77 4.10 16.81"}, {"state": "Al in the fourth atomic layer", "formula": "AlSi₁₀₇H₁₂Cl₁₂", "forms_relaxed_by_dft": 1, "bonded_neighbours_Å": {"Al41": "Si45 2.42, Si53 2.42, Si29 2.43, Si44 2.43"}, "loewdin_charges_e": {"Al41": 0.05, "mean of all atoms": 0.04}, "moments_muB": {"cell": 0.86}, "gap_eV": {"r²SCAN+rVV10": 0.03, "HSE06-D3(BJ)": 0.1}, "band_edges_from_the_vacuum_eV": {"HSE06-D3(BJ)": {"highest_filled": -6.48, "lowest_empty": -6.38}}, "dipole_e_Å": -0.9, "positions_Å": "Si29 5.76 2.69 18.87; Al41 5.77 4.06 16.87; Si44 3.80 5.48 16.81; Si45 7.73 5.48 16.81; Si53 5.76 2.69 14.87"}, {"state": "Al in the sixth atomic layer", "formula": "AlSi₁₀₇H₁₂Cl₁₂", "forms_relaxed_by_dft": 1, "bonded_neighbours_Å": {"Al65": "Si69 2.41, Si77 2.41, Si53 2.42, Si68 2.44"}, "loewdin_charges_e": {"Al65": 0.05, "mean of all atoms": 0.04}, "gap_eV": {"r²SCAN+rVV10": 0.0, "HSE06-D3(BJ)": 0.0}, "dipole_e_Å": -0.78, "positions_Å": "Si53 5.75 2.69 14.98; Al65 5.78 4.07 12.99; Si68 3.79 5.48 12.98; Si69 7.73 5.49 12.98; Si77 5.76 2.69 11.01"}, {"state": "Al in the top atomic layer, without that site's Cl", "formula": "AlSi₁₀₇H₁₂Cl₁₁", "forms_relaxed_by_dft": 1, "bonded_neighbours_Å": {"Al5": "Si17 2.37, Si3 2.38, Si2 2.39"}, "loewdin_charges_e": {"Al5": 0.3, "mean of all atoms": 0.04}, "gap_eV": {"r²SCAN+rVV10": 1.49, "HSE06-D3(BJ)": 1.9}, "band_edges_from_the_vacuum_eV": {"r²SCAN+rVV10": {"highest_filled": -6.11, "lowest_empty": -4.62}, "HSE06-D3(BJ)": {"highest_filled": -6.42, "lowest_empty": -4.52}}, "dipole_e_Å": -0.77, "positions_Å": "Si2 3.84 1.43 22.65; Si3 7.70 1.43 22.65; Al5 5.77 2.81 22.40; Si17 5.77 4.17 20.46"}, {"state": "Cl₂ in the gas", "formula": "Cl₂", "bonded_neighbours_Å": {"Cl1": "Cl2 1.99"}, "loewdin_charges_e": {"Cl1": 0.05, "mean of all atoms": 0.05}, "homo_lumo_gap_eV": {"r²SCAN+rVV10": 3.47, "HSE06-D3(BJ)": 4.75}}]}, "run_times": ["r²SCAN+rVV10 relaxation in our DFT code, with the learned potential PET-MAD choosing the steps, 6 runs (131 to 132 atoms): 286 to 495 s each on 16 vCPUs (AMD EPYC, Intel Xeon).", "r²SCAN+rVV10 single point in our DFT code, with a search for lower electronic states, 6 runs (131 to 132 atoms): 135 to 318 s each on 16 vCPUs (AMD EPYC, Intel Xeon).", "r²SCAN+rVV10 relaxation of a molecule in our DFT code, with the learned potential PET-MAD choosing the steps (2 atoms): 25 s on 8 vCPUs (AMD EPYC).", "r²SCAN+rVV10 single point of a molecule in our DFT code, with a search for lower electronic states (2 atoms): 19 s on 8 vCPUs (AMD EPYC).", "rev-vdW-DF2 single point in our DFT code, with a search for lower electronic states, 6 runs (131 to 132 atoms): 79 to 413 s each on 16 vCPUs (AMD EPYC, Intel Xeon).", "RPBE single point in our DFT code, with a search for lower electronic states, 6 runs (131 to 132 atoms): 63 to 223 s each on 16 vCPUs (AMD EPYC, Intel Xeon, Intel Xeon 6975P-C).", "HSE06-D3(BJ) single point in our DFT code, with a search for lower electronic states, 6 runs (131 to 132 atoms): 20 to 36 s each on one H100.", "ωB97M-V single point in our DFT code, with a search for lower electronic states (131 atoms): 71 s on one H100.", "rev-vdW-DF2 single point of a molecule in our DFT code, with a search for lower electronic states (2 atoms): 15 s on 8 vCPUs (Intel Xeon).", "RPBE single point of a molecule in our DFT code, with a search for lower electronic states (2 atoms): 8 s on 8 vCPUs (Intel Xeon).", "HSE06-D3(BJ) single point of a molecule in our DFT code, with a search for lower electronic states (2 atoms): 13 s on 8 vCPUs (Intel Xeon).", "ωB97M-V single point of a molecule in our DFT code, with a search for lower electronic states (2 atoms): 32 s on 8 vCPUs (Intel Xeon)."]}